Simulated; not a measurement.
{"formula": "KAsClF3", "space_group": "P-1", "property": "electric field gradients and quadrupole couplings", "method": {"name": "r²SCAN", "program": "dft", "known_error": "In our tests on 74 crystals, 83 quadrupole couplings of various elements lay typically 10% from the measured ones, and within 25% four times in five, though small ones can be far off."}, "notes": ["The gradients are for atoms at rest. Vzz is the tensor's principal value of largest size. A coupling is the size of eQVzz/h, for the isotope's tabulated quadrupole moment Q (Stone, IAEA, INDC(NDS)-0833, 2021). A site's number counts its element's sites in the structure's order.", "The remaining notes are on the crystal's structure and ground state.", "The gap of a halide in r²SCAN is typically 25 to 35% too narrow, by our tests."], "caution": "Some of these results are doubtful; see the notes after them.", "structure": {"cell": {"a": 4.546, "b": 7.243, "c": 8.028, "alpha": 111.26, "beta": 99.49, "gamma": 104.8}, "sites": [["K", "2i", 0.036, 0.3375, 0.1893], ["As", "2i", 0.3335, 0.1578, 0.7118], ["Cl", "2i", 0.4339, 0.7655, 0.5794], ["F", "2i", 0.2665, 0.1187, 0.9125], ["F", "2i", 0.2551, 0.7503, 0.1815], ["F", "2i", 0.35, 0.4262, 0.8087]], "relaxed_in": "r²SCAN", "starting_structure": "a calculated one from the Open Quantum Materials Database"}, "values": {"sites": {"K": {"Vzz_1e21_V_per_m2": -0.69, "asymmetry": 0.95, "isotope": "39K", "quadrupole_coupling_size_MHz": 1.01, "highest_NQR_line_MHz": 0.575}, "As": {"Vzz_1e21_V_per_m2": -23.6, "asymmetry": 0.12, "isotope": "75As", "quadrupole_coupling_size_MHz": 177, "highest_NQR_line_MHz": 88.9}, "Cl": {"Vzz_1e21_V_per_m2": -3.99, "asymmetry": 0.22, "Vzz_axis": "at 88° to its shortest bond (to As)", "isotope": "35Cl", "quadrupole_coupling_size_MHz": 7.88, "highest_NQR_line_MHz": 3.97}, "F1": {"Vzz_1e21_V_per_m2": 14.6, "asymmetry": 0.06}, "F2": {"Vzz_1e21_V_per_m2": 16.8, "asymmetry": 0.03}, "F3": {"Vzz_1e21_V_per_m2": 14.7, "asymmetry": 0.12}}}, "ground_state": {"method": "r²SCAN", "program": "dft", "energy_above_hull_meV_per_atom": 0, "magnetic_order": "none"}, "notes_on_the_results": {"notes": ["By Löwdin's projections, Cl's p orbital along the axis of Vzz holds 1.94 electrons, and the two across it 1.85 each on average. These counts move charge from anions to cations, so they compare only between sites with like neighbours, and to about 0.03 electron. In our tests an imbalance of under 0.2 electron followed the gradient poorly.", "Where the asymmetry is near 1, Vzz's sign and axis say little."]}, "run_times": {"this_property": ["r²SCAN single point with electric field gradients (12 atoms, 200 k-points): 10 s on 16 vCPUs (AMD EPYC).", "r²SCAN single point (12 atoms, 200 k-points): 15 s on 16 vCPUs (Intel Xeon).", "Together these used 6.7 vCPU-minutes."]}}